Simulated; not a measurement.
{"subject": "Segregation of Zr to the coincidence interface of Cu(111) with Ta-terminated rock-salt TaN(111)", "series": ["Guests at the coincidence interface of Cu(111) with Ta-terminated rock-salt TaN(111), in which the guest changes", "Zr at the interfaces of Cu (fcc), in which the other material or the faces that meet changes"], "method": "Plane-wave PAW r²SCAN, at a cutoff of 510 eV, with no spin–orbit coupling, zero-point energy or entropy. The periodic cell has 154 sites and one guest for every 0.72 nm² of the interface, 9.1 Å from its images. Its size is fixed, and its second interface, whose atoms are held, is 14.6 Å away across the Cu. The learned potential PET-MAD proposed forms at the interface from 41 starts. r²SCAN relaxed 11 of those forms, mostly the likeliest to be lowest. The perfect crystal, in a cell of 108 sites, was searched likewise. The starts had the guest both on sites and in holes, and an atom that it replaces goes to the perfect crystal. A guest beside a vacancy wasn't tried, and a large one may lie lower there. Nor was it tried on the sites of the TaN or inside that, where it may lie lower. Relaxations ran to 0.015 eV/Å, looser than the program's default, on 6 k-points with a Gaussian smearing of 0.25 eV. Each energy is a single point on 33 k-points, at a smearing of 0.15 eV, with a search for lower electronic states, extrapolated to no smearing. In those the program solves a few k-points and interpolates to the rest, which isn't its default, and the search's trials take a coarser mesh. The other cells' meshes are about as dense. The other methods are such single points on r²SCAN's lowest structures, scaled to their own volume of Cu: PBEsol (480 eV, lengths × 0.9964) and RPBE (480 eV, lengths × 1.0269). Neighbours are an element's atoms up to 1.25 times as far as its nearest. A segregation energy is a form's energy less that of the guest's lowest form in the perfect crystal, so a negative one means that the interface binds it. Whether the guest would dissolve or precipitate isn't tested.", "known_errors": "In our tests on 6 cases at interfaces, twice the area moved the lowest segregation energy by 0.04 eV on average (8% of the mean size, and at most 0.11 eV), and the change in the work of separation by 0.07 eV on average (8% of the mean size, and at most 0.18 eV). Harder searches on other potentials found a form over 0.05 eV lower, in the bulk or at the interface, in none of 20 random cases, and on the faces in 4 of 20. None of those tests had a compound wire or SiO2. ", "lab_check": "Too few measurements could be compared to pass or fail our segregation energies at interfaces. Against the only one, a loosely measured enthalpy at Al's interface with Al₂O₃, r²SCAN bound the guest too weakly, by 57% of the measured size.", "clean_interface": {"method": "r²SCAN", "surface_cells_of_wire_and_partner": [13, 9], "angle_between_their_shortest_lattice_vectors_deg": 13.9, "wire_strain_percent": 0, "partner_principal_strains_percent": [-2.3, -2.3], "wire_thickness_A": 14.6, "partner_thickness_A": 10.1, "wire_atoms_in_a_full_layer": 13, "wire_atoms_added_at_the_interface": 0, "wires_outer_layers": [{"atoms": 13, "spacing_from_the_partners_first_layer_A": 2.23}], "pairs_across_the_interface": {"Cu-N": {"shortest_A": 3.46}, "Cu-Ta": {"shortest_A": 2.46, "within_3.62_A": {"pairs_per_nm2": 52.8, "mean_A": 2.85}}}, "work_of_separation_J_m2": 4.08, "work_of_parting_one_layer_within_the_wire_J_m2": 2.9, "partner": "Every layer of it has distorted, by 0.15 to 0.3 Å.", "found_by": "learned potentials' searches over translations and the number of the wire's atoms, with the lowest forms relaxed in r²SCAN. The orientation and termination were chosen, and the interface was kept sharp."}, "in_the_perfect_crystal": [{"form": "in place of Cu", "r²SCAN": {"site_without_the_guest": {"neighbours": "12 Cu at a mean 2.53 Å", "Voronoi_volume_A3": 11.4}, "guest_to_neighbours_A": {"Cu": [2.63, 2.63, 2.63, 2.63, 2.63, 2.63, 2.63, 2.63, 2.63, 2.63, 2.63, 2.63]}, "guest_Voronoi_volume_A3": 12.9, "largest_move_of_the_host_A": 0.11, "guest_Bader_charge_e": 1.51, "guest_Hirshfeld_moment_muB": 0.0}, "PBEsol": {"guest_Hirshfeld_moment_muB": 0.0}, "RPBE": {"guest_Hirshfeld_moment_muB": 0.0}}], "at_the_interface": [{"form": "in place of Cu, 3.1 Å from the plane", "such_places_per_nm2": 1.39, "r²SCAN": {"site_without_the_guest": {"neighbours": "12 Cu at a mean 2.56 Å", "Voronoi_volume_A3": 11.8}, "guest_to_neighbours_A": {"Cu": [2.58, 2.6, 2.61, 2.62, 2.63, 2.65, 2.66, 2.66, 2.69, 2.7, 2.7, 2.79, 3.19]}, "guest_Voronoi_volume_A3": 13.2, "largest_move_of_the_host_A": 0.14, "guest_Bader_charge_e": 1.51, "guest_Hirshfeld_moment_muB": 0.0, "segregation_energy_eV": -0.38}, "PBEsol": {"guest_Hirshfeld_moment_muB": 0.0}, "RPBE": {"guest_Hirshfeld_moment_muB": 0.0}}, {"form": "in place of Cu, 3.1 Å from the plane", "such_places_per_nm2": 1.39, "r²SCAN": {"site_without_the_guest": {"neighbours": "12 Cu at a mean 2.56 Å", "Voronoi_volume_A3": 11.8}, "guest_to_neighbours_A": {"Cu": [2.58, 2.61, 2.61, 2.61, 2.62, 2.65, 2.66, 2.66, 2.69, 2.7, 2.71, 2.79, 3.15]}, "guest_Voronoi_volume_A3": 13.2, "largest_move_of_the_host_A": 0.16, "guest_Bader_charge_e": 1.51, "guest_Hirshfeld_moment_muB": 0.0, "segregation_energy_eV": -0.36}}, {"form": "in place of Cu, 3.1 Å from the plane", "such_places_per_nm2": 1.39, "r²SCAN": {"site_without_the_guest": {"neighbours": "12 Cu at a mean 2.56 Å", "Voronoi_volume_A3": 11.8}, "guest_to_neighbours_A": {"Cu": [2.58, 2.6, 2.61, 2.62, 2.62, 2.65, 2.66, 2.66, 2.69, 2.7, 2.7, 2.79, 3.18]}, "guest_Voronoi_volume_A3": 13.2, "largest_move_of_the_host_A": 0.14, "guest_Bader_charge_e": 1.51, "guest_Hirshfeld_moment_muB": 0.0, "segregation_energy_eV": -0.34}}, {"form": "in place of Cu, 1.1 Å from the plane", "such_places_per_nm2": 1.39, "r²SCAN": {"site_without_the_guest": {"neighbours": "9 Cu at a mean 2.57 Å and 3 Ta at a mean 2.89 Å", "Voronoi_volume_A3": 12.7}, "guest_to_neighbours_A": {"Cu": [2.58, 2.59, 2.6, 2.61, 2.61, 2.61, 2.64, 2.75, 2.84, 3.17], "Ta": [2.78, 3.08, 3.28]}, "guest_Voronoi_volume_A3": 14.3, "largest_move_of_the_host_A": 0.22, "guest_Bader_charge_e": 1.38, "guest_Hirshfeld_moment_muB": 0.0, "segregation_energy_eV": -0.33}}, {"form": "in place of Cu, 3.2 Å from the plane", "such_places_per_nm2": 1.39, "r²SCAN": {"site_without_the_guest": {"neighbours": "12 Cu at a mean 2.56 Å", "Voronoi_volume_A3": 11.8}, "guest_to_neighbours_A": {"Cu": [2.53, 2.58, 2.63, 2.64, 2.65, 2.66, 2.67, 2.67, 2.68, 2.71, 2.76, 2.81]}, "guest_Voronoi_volume_A3": 13.4, "largest_move_of_the_host_A": 0.26, "guest_Bader_charge_e": 1.52, "guest_Hirshfeld_moment_muB": 0.0, "segregation_energy_eV": -0.33}}, {"form": "in place of Cu, 3.1 Å from the plane", "such_places_per_nm2": 1.39, "r²SCAN": {"site_without_the_guest": {"neighbours": "12 Cu at a mean 2.55 Å", "Voronoi_volume_A3": 11.7}, "guest_to_neighbours_A": {"Cu": [2.63, 2.63, 2.63, 2.65, 2.66, 2.66, 2.66, 2.66, 2.66, 2.66, 2.67, 2.68]}, "guest_Voronoi_volume_A3": 13.2, "largest_move_of_the_host_A": 0.12, "guest_Bader_charge_e": 1.52, "guest_Hirshfeld_moment_muB": 0.0, "segregation_energy_eV": -0.31}}, {"form": "in place of Cu, 1.0 Å from the plane (the roomiest site)", "such_places_per_nm2": 1.39, "r²SCAN": {"site_without_the_guest": {"neighbours": "9 Cu at a mean 2.58 Å and 3 Ta at a mean 2.81 Å", "Voronoi_volume_A3": 12.8}, "guest_to_neighbours_A": {"Cu": [2.54, 2.6, 2.62, 2.62, 2.63, 2.64, 2.65, 2.67, 2.87], "Ta": [2.91, 2.94, 3.18]}, "guest_Voronoi_volume_A3": 14.3, "largest_move_of_the_host_A": 0.27, "guest_Bader_charge_e": 1.4, "guest_Hirshfeld_moment_muB": 0.0, "segregation_energy_eV": -0.29}}, {"form": "in place of Cu, 1.2 Å from the plane (the tightest site)", "such_places_per_nm2": 1.39, "r²SCAN": {"site_without_the_guest": {"neighbours": "9 Cu at a mean 2.43 Å and 1 Ta at a mean 2.46 Å", "Voronoi_volume_A3": 11.0}, "guest_off_that_site_A": 0.71, "guest_to_neighbours_A": {"Cu": [2.56, 2.58, 2.58, 2.59, 2.62, 2.64, 2.7, 2.73, 2.74], "Ta": [2.71, 3.3, 3.35]}, "guest_Voronoi_volume_A3": 14.4, "largest_move_of_the_host_A": 0.77, "guest_Bader_charge_e": 1.36, "guest_Hirshfeld_moment_muB": 0.0, "segregation_energy_eV": 0.14}}], "lowest_form": {"segregation_energy_eV": {"r²SCAN": -0.38, "PBEsol": -0.37, "RPBE": -0.48}, "agreement": "The methods agree on the sign. In r²SCAN, PBEsol and RPBE the interface binds the guest. They span 0.11 eV, or 23% of the largest."}, "cohesion": {"method": "The cell is parted between its two materials by 13 Å of vacuum, with a dipole correction, and relaxed. The change in the work of separation is the guest's energy on the faces less that in its lowest form at the interface (Rice and Wang's measure), so a positive one strengthens it and a negative one embrittles it. This is ideal brittle parting, with no plasticity, and it matters only as far as the guest gathers there. r²SCAN relaxed 6 of the potential's forms on the faces. The two materials stay joined at the cell's second interface.", "lab_check": "This sort missed its lab check, of the sign of a guest's effect on adhesion. With the guest in the lowest form that counted on either face, r²SCAN (in some cases r²SCAN+rVV10) had the right sign in 12 of 13 cases where it lowers a measured adhesion, and in 6 of 11 where it raises one (3 of 11 before we found values on oxides' faces unsound, and stopped counting them). With the guest kept on the wire's face those were 9 of 13 and 9 of 11. Most of the measurements are loose, and a bare face can be far more reactive than a real one.", "doubts": ["Some of these results are doubtful; see the notes after them."], "with_the_guest_on_the_face_of_the_wire": {"form": "in place of Cu, 0.4 Å beyond the outermost plane of the face of Cu", "r²SCAN": {"site_without_the_guest": {"neighbours": "9 Cu at a mean 2.52 Å"}, "guest_off_that_site_A": 0.43, "guest_to_neighbours_A": {"Cu": [2.64, 2.64, 2.64, 2.64, 2.64, 2.64, 2.83, 2.83, 2.84]}, "largest_move_of_the_host_A": 0.1, "guest_Bader_charge_e": 1.44, "guest_Hirshfeld_moment_muB": 0.0, "change_in_work_function_eV": -0.41, "segregation_energy_eV": -0.37}, "PBEsol": {"guest_Hirshfeld_moment_muB": 0.0}, "RPBE": {"guest_Hirshfeld_moment_muB": 0.0}, "change_in_work_of_separation_eV_per_guest": {"r²SCAN": 0.0, "PBEsol": 0.06, "RPBE": 0.18}, "on_another_form": "In RPBE the change is that of another of r²SCAN's forms there, which lies lower in that method."}, "with_the_guest_on_the_face_of_the_other_material": {"form": "added, 2.0 Å beyond the outermost plane of the face of TaN", "r²SCAN": {"guest_to_neighbours_A": {"Ta": [2.75, 2.75, 2.95], "N": [3.48]}, "largest_move_of_the_host_A": 0.14, "guest_Bader_charge_e": 0.65, "guest_Hirshfeld_moment_muB": 0.95, "change_in_work_function_eV": -1.55}, "PBEsol": {"guest_Hirshfeld_moment_muB": 0.57}, "RPBE": {"guest_Hirshfeld_moment_muB": 0.74}}, "notes_on_the_results": {"doubts": ["The clean Cu parts more easily within itself, so this isn't where the joint would break, and its own atoms may also gain by staying on the other face."]}}, "structure": {"about": "The lowest form at the interface, relaxed in r²SCAN, in Å, from the guest outwards. The interface is normal to z.", "cell": [[8.849, 2.19, 0.0], [-6.321, 6.569, 0.0], [-0.134, -0.083, 24.787]], "atoms": "Zr 0.00 0.00 0.00; Cu 1.28 -2.22 -0.28; Cu 0.06 1.41 2.19; Cu -1.34 -2.24 -0.06; Cu -1.42 2.20 -0.09; Cu 1.26 2.31 0.01; Cu -2.65 -0.03 -0.07; Cu 2.66 0.08 -0.08; Cu 1.29 0.78 -2.20; Cu -1.44 -0.54 2.21; Cu -1.32 0.76 -2.23; Cu -0.05 -1.46 -2.27; Cu 1.74 -0.67 2.07; Cu 0.11 -2.47 2.01; Cu -0.02 2.92 -2.09; Cu -2.53 -1.43 -2.18; Cu 2.51 -1.40 -2.23; Cu 2.56 1.62 2.11; Cu -2.96 1.38 1.99; Cu -1.42 3.31 2.05; Cu 2.52 -2.93 1.58; Ta 0.39 -0.63 4.21; Cu -2.35 -2.86 2.16; Cu 3.79 -2.14 -0.24; Cu 1.08 3.70 2.12; Cu 2.52 2.94 -2.11; Cu -1.31 -3.64 -2.16; Cu -3.88 2.14 -0.26; Cu 3.82 0.77 -2.16; Cu 1.21 -3.65 -2.26; Cu -3.81 0.73 -2.23; Cu -0.01 1.49 -4.22; Cu 1.24 -0.68 -4.26; Cu -2.56 2.95 -2.23; Cu -1.29 -0.70 -4.30; Cu -3.92 -0.86 2.15; Cu 4.11 -1.01 2.01; Ta -1.65 1.53 4.22; Ta 1.27 2.26 4.34; Cu 5.09 0.01 -0.06; Cu -5.10 0.07 0.00; Cu 2.54 1.50 -4.23; Cu -0.04 -2.91 -4.29; Cu -2.55 1.49 -4.29; Ta -2.57 -1.44 4.47; Ta 3.34 0.07 4.27; Ta 2.54 -2.83 4.06; Ta -0.46 -3.67 4.27; N -0.02 1.01 5.56; Cu 5.07 -1.42 -2.19; Cu 1.25 3.66 -4.19; Cu 2.51 -2.88 -4.26; Cu 3.80 -0.68 -4.24; Cu -1.26 3.68 -4.22; Cu -2.53 -2.89 -4.27; Cu -3.79 -0.71 -4.28; N -0.72 -1.90 5.49; Cu -5.35 1.77 2.04; N 2.07 -1.22 5.50; N -2.93 0.43 5.50; Cu -0.01 0.06 -6.33; Ta -4.69 0.71 4.27; Cu 6.22 -2.20 0.02; N 2.87 1.70 5.69; N -2.18 3.21 5.50; Cu 1.24 -2.13 -6.28; Cu 2.52 0.06 -6.28; Cu -1.24 2.22 -6.28; Cu 1.26 2.23 -6.28; Cu -5.08 1.47 -4.25; Cu -6.40 2.28 -0.09; Cu -1.27 -2.15 -6.38; Cu -2.54 0.04 -6.38; N 0.78 3.87 5.69; Ta -1.29 -0.23 6.89; Ta 1.52 0.36 6.94; Ta 5.50 -2.12 4.27; Ta 0.85 -2.45 6.89; Ta -0.60 2.58 6.94; N 4.87 -0.59 5.66; Cu 3.82 -2.15 -6.26; Cu -3.83 2.21 -6.28; Ta -2.12 -3.06 6.73; N -5.00 2.53 5.39; Ta -3.46 2.01 6.89; Ta -4.16 -0.92 6.73; Ta 3.60 -1.83 6.95; Cu -5.07 0.02 -6.33; Cu 5.06 0.03 -6.36; N 1.26 2.25 7.92; N 0.25 -0.86 8.34; Cu 0.02 -1.32 -8.40; Cu 1.29 0.81 -8.38; Cu -1.31 0.81 -8.45; N -1.88 1.35 8.33; N 3.37 0.07 8.00; Cu 2.57 -1.38 -8.23; N -2.63 -1.50 8.23; Cu 0.02 2.93 -8.38; Cu -2.53 -1.42 -8.47; N -0.62 -3.59 8.19; Cu 1.21 -3.58 -8.26; Cu -2.53 2.91 -8.23; Cu 6.34 -2.16 -6.30; Cu -6.35 2.20 -6.30; Cu 2.49 2.96 -8.40; N 2.36 -3.03 8.42; Cu -1.22 -3.59 -8.46; Cu -3.89 0.74 -8.39; Cu 3.79 0.72 -8.45; Ta -6.22 1.36 6.90; N -4.65 0.58 8.20; Ta 0.00 1.03 9.40; Ta 2.11 -1.18 9.45; Ta -1.00 -2.06 9.63; Cu 5.14 -1.49 -8.36; N 5.50 -2.14 8.01; Ta 2.72 1.62 9.44; Ta -3.13 0.15 9.64; Ta 0.71 3.73 9.44; Ta -2.12 3.22 9.45; Cu 1.65 -0.57 -10.45; Ta 4.83 -0.65 9.44; Cu 0.09 1.36 -10.54; Cu -1.35 -0.55 -10.56; Cu 0.14 -2.51 -10.48; Cu 2.54 -2.85 -10.09; N -1.30 -0.22 10.71; Cu -2.92 1.44 -10.45; N 1.52 0.35 10.85; Cu 2.62 1.66 -10.55; Cu -1.36 3.29 -10.42; N 0.80 -2.50 10.74; Ta -5.29 2.27 9.44; N -0.61 2.61 10.85; Cu -2.36 -2.88 -10.58; Cu 1.10 3.68 -10.56; Cu 4.07 -0.98 -10.44; Cu -3.85 -0.83 -10.58; N -3.48 1.96 10.74; N -2.31 -3.32 10.76; N 3.60 -1.82 10.90; N -4.44 -1.11 10.77; Cu -5.33 1.79 -10.46; Ta 0.22 -0.86 12.11; Ta 1.11 2.10 12.01; Ta -1.82 1.34 12.11; Ta -2.65 -1.52 11.98; Ta 3.24 -0.05 12.12; Ta -0.57 -3.72 12.07; N -6.45 1.11 10.86; Ta 2.34 -3.05 12.23; Ta -4.70 0.65 12.08; Ta 5.33 -2.22 12.13"}, "run_times": ["relaxations with the learned potential PET-MAD, which propose the guest's sites, 3 runs (108 to 154 atoms): 88 to 251 s each on 16 vCPUs (AMD EPYC).", "r²SCAN relaxation, 4 runs (108 to 109 atoms): 95 to 343 s each on 8 vCPUs (AMD EPYC).", "r²SCAN single point, with a search for lower electronic states, in the DFT code, 3 runs (108 to 154 atoms): 36 to 99 s each on one H200.", "r²SCAN single point, with a search for lower electronic states, in the DFT code, 9 runs (108 to 154 atoms): 699 to 2,001 s each on 16 vCPUs (AMD EPYC, Intel Xeon).", "PBEsol stresses of the perfect crystal, for its lattice, in the DFT code (1 atoms): 4 s on 16 vCPUs (AMD EPYC).", "PBEsol single point, with a search for lower electronic states, in the DFT code, 3 runs (108 to 154 atoms): 367 to 1,164 s each on 16 vCPUs (AMD EPYC, Intel Xeon).", "PBEsol single point, with a search for lower electronic states, in the DFT code, 2 runs (108 to 154 atoms): 22 to 44 s each on one H200.", "RPBE stresses of the perfect crystal, for its lattice, in the DFT code (1 atoms): 5 s on 16 vCPUs (AMD EPYC).", "RPBE single point, with a search for lower electronic states, in the DFT code, 3 runs (108 to 154 atoms): 314 to 1,244 s each on 16 vCPUs (AMD EPYC, Intel Xeon).", "RPBE single point, with a search for lower electronic states, in the DFT code, 4 runs (108 to 155 atoms): 30 to 60 s each on one H100.", "r²SCAN relaxation, in which at least one calculation stopped for want of memory: 222 s on 8 vCPUs (AMD EPYC).", "r²SCAN relaxation, 20 runs (154 to 155 atoms): 307 to 1,855 s each on 16 vCPUs (AMD EPYC, AMD EPYC 9755, Intel Xeon, Intel Xeon 6975P-C).", "r²SCAN relaxation (154 atoms): 34 s on one H200.", "r²SCAN relaxation, 3 runs (154 to 155 atoms): 25 to 75 s each on one H100.", "r²SCAN single point, with a search for lower electronic states, in the DFT code, 6 runs (154 to 155 atoms): 88 to 151 s each on one H100.", "PBEsol single point, with a search for lower electronic states, in the DFT code, 3 runs (154 to 155 atoms): 45 to 54 s each on one H100.", "RPBE single point, with a search for lower electronic states, in the DFT code (154 atoms): 50 s on one H200."]}